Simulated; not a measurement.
{"formula": "NaBr", "space_group": "Fm-3m", "property": "the elastic constants, and the bulk, shear and Young's moduli", "method": {"name": "small strains, starting from the crystal as relaxed in r²SCAN", "program": "VASP 6.6.1", "run_in": "r²SCAN", "as_run": ["VASP strained the relaxed crystal, in r²SCAN."], "in_general": "The cell is strained slightly along each independent direction, its atoms are relaxed, and the elastic constants are read from the stresses, in the ground state's own method and magnetic order. The moduli are Hill's means for a dense polycrystal at 0 K. They say how a perfect crystal gives at first, and nothing of when it yields or breaks. Our DFT code, VASP or ABINIT gives the forces and stresses, and our own scripts fit the constants to them. Outside our DFT code they also relax the atoms, and they correct VASP's stress for its cutoff."}, "notes": ["VASP strained the relaxed crystal, in r²SCAN."], "structure": {"cell": {"a": 5.931}, "sites": [["Na", "4a", 0, 0, 0], ["Br", "4b", 0.5, 0.5, 0.5]], "relaxed_in": "r²SCAN", "starting_structure": "a measured one from the Crystallography Open Database"}, "values": {"bulk_modulus_in_GPa": 22, "shear_modulus_in_GPa": 14, "Young's_modulus_in_GPa": 34}, "notes_on_the_results": {"notes": ["Elastic constants in GPa (atoms relaxed under strains of about 1%): C₁₁ = 48.1, C₁₂ = 9.4, C₄₄ = 10.8.", "A polycrystal, by Hill's mean: bulk modulus 22.3 GPa, shear modulus 13.6 GPa, Young's modulus 34.0 GPa, Poisson's ratio 0.25."]}, "run_times": {"this_calculation": ["The learned potential PET-OMat, finite-difference Hessian to precondition DFT's relaxation, 2 runs (2 atoms): 1 s each on 4 vCPUs (AMD EPYC).", "VASP, r²SCAN relaxation in a fixed cell for the elastic constants, 2 runs (2 atoms, 7×7×7 k-mesh, 1 step): 37 to 38 s each on 4 vCPUs (AMD EPYC).", "Together these used 5.1 vCPU-minutes."]}}